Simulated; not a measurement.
{"formula": "SrCrO4", "space_group": "P2_1/c", "property": "Bader charges", "method": {"name": "r²SCAN, with Bader's analysis of the density", "program": "our DFT code", "known_error": "In our tests on over 100 crystals, our DFT code's and VASP's mean charges of an element differed by 0.01 e in the median, and by about 0.3 e at most, in perchlorates, where our DFT code's match a calculation with all the electrons."}, "notes": ["Sites are numbered by element in the order of the structure's list, and are given only where an element's atoms differ by 0.05 e or more.", "A Bader charge is not an oxidation state: in a salt it's usually smaller, and in an alloy it also counts how the atoms share the space.", "Our own script averages the atoms' charges, and gives any maximum of the density on a bond between two like atoms of a non-metal or metalloid to those atoms.", "The remaining notes are on the crystal's structure and ground state.", "In a chromate or an alkali metal's vanadate, the gap in r²SCAN can be too wide, as four were by 15 to 23% in our tests."], "caution": "The crystal's structure or ground state is in some doubt; see the notes after the results.", "values": {"mean_charges_e": {"Sr": 1.7, "Cr": 2.19, "O": -0.97}, "charges_of_unlike_sites_e": {"O1": -1.0, "O2": -0.98, "O3": -0.95, "O4": -0.96}, "mean_basin_volumes_Å3": {"Sr": 16.5, "Cr": 7.1, "O": 15.6}}, "structure": {"cell": {"a": 7.089, "b": 7.392, "c": 8.595, "beta": 130.28}, "sites": [["Sr", "4e", 0.1708, 0.1578, 0.3978], ["Cr", "4e", 0.3121, 0.6652, 0.6149], ["O", "4e", 0.1201, 0.6617, 0.0003], ["O", "4e", 0.2004, -0.0046, 0.9436], ["O", "4e", 0.4069, 0.2202, 0.7853], ["O", "4e", 0.3301, 0.602, 0.8063]], "relaxed_in": "r²SCAN", "starting_structure": "a calculated one from the Open Quantum Materials Database"}, "ground_state": {"method": "r²SCAN", "program": "our DFT code", "energy_above_hull_meV_per_atom": 0, "magnetic_order": "none"}, "notes_on_the_results": {"notes": ["The remaining notes are on the crystal's structure and ground state.", "The crystal's relaxation moved far from the starting structure."]}, "run_times": {"this_property": ["Our DFT code, r²SCAN single point with Bader charges (24 atoms, 126 k-points): 24 s on 16 vCPUs (Intel Xeon)."]}}